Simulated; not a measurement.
{"formula": "NbS4", "space_group": "C2/c", "property": "point defect", "of": {"defect": "F on S's site", "site": ["S", "8f", 0.2265, 0.3099, 0.7564]}, "method": {"name": "DD-RSH-CAM supercell at one k-point, with the atoms held where r²SCAN+rVV10 left them after a search in PBEsol, and corrected for its size", "program": "VASP 6.6.1, with our DFT code for the band gap and the permittivities, and pydefect 0.10.1 for the correction", "known_error": "Seventeen donors' levels were 0.19 eV from measured ones on average, but the six deeper than 0.1 eV were 0.4 off and the worst 1.7."}, "notes": ["Charges from +1 to −1 were calculated, in a supercell of 60 atoms whose images lie 10.5 Å apart. There, at one mean-value k-point, away from Γ, VASP relaxed twelve defect structures with PBEsol, and then, with r²SCAN+rVV10, the best at each charge that the defect held. A relaxation stops, often at its first step in the second functional, once it is predicted to gain under 4 meV more in the first or 8 meV in the second, and that gain is counted. One that runs out of steps may have up to 50 meV left. The size correction (after Kumagai and Oba) uses a static permittivity of 5.1 to 11.8 by axis. Of three sites it is on the one that is lowest at a charge of +1, by 0.04 and 0.41 eV in PBEsol. Its other charges were started only there, and on another site its levels may differ. Of the four sites that S has, only three were calculated.", "Only the nearest neighbours are listed, so longer bonds may be left out."], "caution": "Some of these results are doubtful; see the notes after them.", "values": {"host_band_gap_eV": 1.86, "stable_charges": [0, -1], "further_charges_may_be_stable": true, "transition_levels": [{"charges": "0/-1", "above_valence_band_eV": 0.61, "below_conduction_band_eV": 1.25}]}, "structure": {"cell": {"a": 13.261, "b": 10.491, "c": 7.012, "beta": 112.78}, "sites": [["Nb", "8f", 0.133, 0.2516, 0.3828], ["S", "8f", 0.0114, 0.1539, 0.019], ["S", "8f", 0.03, 0.3488, 0.0361], ["S", "8f", 0.2265, 0.3099, 0.7564], ["S", "8f", 0.2474, 0.4407, 0.5558]], "relaxed_in": "r²SCAN+rVV10", "starting_structure": "a guess, made by putting other elements into another crystal's structure, and relaxing or resizing it with learned potentials"}, "ground_state": {"method": "r²SCAN+rVV10", "program": "our DFT code", "energy_above_hull_meV_per_atom": 16, "magnetic_order": "none"}, "notes_on_the_results": {"notes": ["VASP then ran DD-RSH-CAM on two of the defect's structures and on the perfect cell, with the atoms held. Those are the states that were stable in r²SCAN or might become so, and the hybrid hasn't tested any other charge. The valence-band top is the perfect cell's highest level, moved by r²SCAN's step from its k-point to the true top, and the gap of 1.9 eV is DD-RSH-CAM's by our DFT code. DD-RSH-CAM's share of exact exchange falls from 100% at short range to 14% at long range, which is the inverse of the crystal's electronic permittivity, and is half way between at 0.4 Å. Where a band edge is made of d levels whose shell isn't full, DD-RSH-CAM's gap can be far too wide: by 1 to 3 eV in the monoxides from MnO to NiO (Liu et al., 2020, J. Phys.: Condens. Matter 32, 015502). In our tests it is 0.7 eV too wide in TiO₂, whose shell is empty, and in LiCoO₂, whose cobalt has no moment, it is 6.5 eV where HSE06 gives 4.2.", "As the Fermi level rises through the gap, the defect's charge goes from 0 to −1. (0/−1) lies 0.61 eV above the valence-band top and 1.25 eV below the conduction-band bottom. No positive state was found to be stable in the gap.", "Counting from the valence-band top, the study from r²SCAN+rVV10's energies, in HSE06's gap of 1.6 eV, has (0/−1) at 0.49 eV. That puts (0/−1) 1.11 eV below HSE06's conduction-band bottom.", "At a charge of 0, with one unpaired electron and 71% of the atoms' spin on two Nb, it has 2 Nb at 2.20 Å, where S had 1 S at 2.06 Å and 2 Nb at 2.50 Å (of which 1 S is now 2.77 Å away), and lies 1.0 Å off the site. At a charge of −1, it has 2 Nb at 2.19 Å, where S had 1 S at 2.06 Å and 2 Nb at 2.50 Å (of which 1 S is now 2.82 Å away), and lies 1.0 Å off the site.", "The study in r²SCAN has this doubt. By a count of its electrons it could be a donor, but no run at a positive charge gave a state that is counted. r²SCAN's valence band lies above HSE06's, and may cover a donor level. So any level near that band may be wrong, and a positive charge may be stable.", "The remaining notes are on the crystal's structure and ground state.", "Learned potentials relaxed some other structures of this formula and put them higher, and DFT didn't calculate them, so one may still be lower.", "At its size, the gap in r²SCAN+rVV10 is typically 20 to 40% too narrow, by our tests, and can be under half the real one."]}, "run_times": {"this_property": ["Our DFT code, r²SCAN DFPT permittivity and Born charges with their ground state (20 atoms, 60 k-points, further k-points of its own for the field's response): 86 s on 16 vCPUs (AMD EPYC).", "Our DFT code, RPA@r²SCAN dielectric matrix at one q-point with its ground state (20 atoms, 2 k-points, 1,876 empty bands, 150 eV screening cutoff): 57 s on 16 vCPUs (AMD EPYC).", "Our DFT code, DD-RSH-CAM single point (20 atoms, 36 k-points): 2.2 min on 32 vCPUs (AMD EPYC).", "Our DFT code, DD-RSH-CAM's screened stand-in single point with band energies (20 atoms, 36 k-points, bands at 5 k-points): 3.0 min on 32 vCPUs (AMD EPYC).", "Our DFT code, r²SCAN single point (20 atoms, 24 k-points): 9 s on 4 vCPUs (AMD EPYC).", "Our DFT code, r²SCAN single point (20 atoms, 96 k-points): 10 s on 16 vCPUs (AMD EPYC).", "Our DFT code, r²SCAN single point with band energies, 2 runs (20 atoms, 24 k-points): 12 s (bands at 68 k-points) and 13 s (bands at 54 k-points) on 16 vCPUs (AMD EPYC).", "Our DFT code, r²SCAN single point with band energies, 2 runs (20 atoms): 16 s (24 k-points, bands at 15 k-points) and 16 s (45 k-points, bands at 4 k-points) on 4 vCPUs (AMD EPYC).", "Our DFT code, HSE06 single point with band energies (20 atoms, 36 k-points, bands at 5 k-points): 2.7 min on 32 vCPUs (AMD EPYC).", "Our DFT code, r²SCAN DFPT Γ-point phonons, permittivity and Born charges with their ground state (20 atoms, 60 k-points, further k-points of its own for the field's response): 2.2 min on 16 vCPUs (AMD EPYC).", "pydefect, finite-size charge corrections, 12 runs: 2 to 4 s each on 4 vCPUs, summing to 36 s.", "Its runs, timed or not, include those on the perfect crystal, and the semilocal search for the defect's structures."]}}